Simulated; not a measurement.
{"molecule": "TaF2Cl3", "what": "The cross section and rate for the ionisation of trichlorodifluorotantalum by electrons, with its polarisability, in the gas", "formula": "Cl3F2Ta", "about": "Each species is calculated as one molecule in vacuum, in its lowest form found. Molecules are chosen to fill series, and some have never been made.", "series": ["The ions of MF2Cl3, in the gas", "The ions of TaCl3X2, in the gas", "The ions of TaFₙCl3, in the gas", "The ions of TaF₅₋ₙClₙ, in the gas", "The ions of TaF2Clₙ, in the gas"], "method": {"structure": "The lowest form found of the neutral, a singlet, from starts that the learned potential OrbMol-v2 proposed. It was relaxed in ωB97X-D3(BJ), in PySCF.", "cross_section": "The binary-encounter-Bethe (BEB) model of Kim and Rudd (Phys. Rev. A 50, 3954), a formula with no fitted constant, on the binding and kinetic energies of Hartree–Fock orbitals from PySCF 2.15.1. Those are in def2-TZVP. The level with the largest share (77%) of the orbital that ωB97X-D3(BJ)'s ion lacks is moved to ωB97M-V's vertical ionisation energy, as is any that lies above that, and the others keep Hartree–Fock's energies, which are often too deep. The rates depend strongly on those levels, so they're rougher than the peak. It's the total over all the ions that a collision gives, but leaves out excitation followed by autoionisation. Orbitals of like energies are listed together. Atoms beyond Ne have that basis uncontracted, and SBKJC core potentials, after Huo and Kim (Chem. Phys. Lett. 319, 576). Ionisation from those cores is left out.", "on_G₀W₀'s_levels": "The same sum, on ωB97X-D3(BJ)'s orbitals in that basis, with their binding energies from PySCF's G₀W₀ (density-fitted, by analytic continuation), and with no level moved. Each estimates a band of the photoelectron spectrum, without spin–orbit coupling, though beyond about 20 eV a real band often breaks up into satellites. Levels that DFT puts deeper than 40 eV only keep DFT's energies, and are marked so. A level's make-up is Löwdin's, in the free atoms' orbitals.", "dipole_and_polarisability": "ωB97M-V without its VV10 term, in PySCF, with all electrons in x2c-TZVPPall and diffuse functions. The polarisability is the electronic part alone, from the dipole in small static fields."}, "checks_against_measurements": ["On 1 measured peak cross section of a transition metal's compound, BEB on Hartree–Fock's levels is off by 0.30 Å² (2.0%), but that is too few to judge. BEB on G₀W₀'s levels is off by 9.7%.", "The rates, and the cross sections away from the peak, aren't checked.", "On 23 measured first photoelectron bands of transition metals' compounds (mostly closed shells), G₀W₀ is off by a mean of 0.25 eV (2.6%) and at most 0.7 eV, which passes the limit of 5% that was set beforehand. Their deeper levels aren't checked.", "On 16 measured polarisabilities (of hydrides, halides, three metallocenes and OsO4), ωB97M-V is off by a mean of 0.31 Å³ (3.6%), which passes the limit of 6% that was set beforehand, as do its trends. It had no case like this one, so this counts as unchecked."], "vertical_ionisation_energy_eV": {"ωB97M-V": 12.46, "PBE0-D3(BJ)": 12.01, "r²SCAN-D4": 11.61, "B2GP-PLYP-D3(BJ)": 12.41, "CCSD(T)": 12.48}, "Hartree–Fock_orbitals_[binding_eV,kinetic_eV,electrons]": [[13.5, 23.6, 2], [13.7, 30.6, 4, "moved to the ionisation energy"], [14.0, 24.7, 6], [15.7, 27.2, 4], [16.4, 24.6, 2], [17.9, 82.8, 6], [18.9, 71.5, 4], [20.5, 78.8, 2], [30.5, 15.9, 6], [42.0, 108.0, 2], [43.4, 103.8, 2], [54.4, 47.0, 6], [93.3, 36.2, 2], [715.7, 1013.4, 4]], "BEB_cross_section_Å²": {"15 eV": 0.713, "20 eV": 3.47, "30 eV": 8.01, "50 eV": 12.1, "70 eV": 13.3, "100 eV": 13.4, "200 eV": 11.1, "500 eV": 6.76, "1000 eV": 4.17}, "its_peak": {"eV": 84, "Å²": 13.5}, "BEB_rate_coefficient_for_Maxwellian_electrons_m³_per_s": {"kT = 2 eV": {"value": 1e-16, "with_the_methods'_highest_and_lowest_ionisation_energies": [1e-16, 1.4e-16]}, "kT = 3 eV": {"value": 1.3e-15, "with_the_methods'_highest_and_lowest_ionisation_energies": [1.3e-15, 1.6e-15]}, "kT = 5 eV": {"value": 1.2e-14, "with_the_methods'_highest_and_lowest_ionisation_energies": [1.2e-14, 1.3e-14]}, "kT = 10 eV": {"value": 7.6e-14, "with_the_methods'_highest_and_lowest_ionisation_energies": [7.6e-14, 8.1e-14]}}, "on_G₀W₀'s_levels": {"G₀W₀_levels_[binding_eV,kinetic_eV,electrons,make-up]": [[12.6, 36.1, 4, "82% Cl 3p"], [12.8, 24.6, 4, "98% Cl 3p"], [13.1, 28.5, 4, "92% Cl 3p"], [14.4, 29.7, 4, "66% Cl 3p, 25% Ta 5d"], [15.1, 24.8, 2, "78% Cl 3p"], [15.3, 89.6, 2, "95% F 2p"], [15.4, 76.3, 4, "88% F 2p"], [16.3, 65.8, 4, "70% F 2p, 21% Ta 5d"], [17.6, 79.6, 2, "83% F 2p"], [25.5, 16.0, 6, "89% Cl 3s"], [35.8, 110.5, 2, "96% F 2s"], [36.8, 104.6, 2, "83% F 2s"], [48.9, 46.6, 6, "97% Ta 5p", "DFT's"], [83.3, 36.6, 2, "98% Ta 5s", "DFT's"], [674.1, 1012.9, 4, "100% F 1s", "DFT's"]], "BEB_cross_section_Å²": {"15 eV": 1.07, "20 eV": 4.61, "30 eV": 9.75, "50 eV": 14.2, "70 eV": 15.5, "100 eV": 15.4, "200 eV": 12.6, "500 eV": 7.64, "1000 eV": 4.69}, "its_peak": {"eV": 82, "Å²": 15.6}, "BEB_rate_coefficient_for_Maxwellian_electrons_m³_per_s": {"kT = 2 eV": 1.5e-16, "kT = 3 eV": 1.8e-15, "kT = 5 eV": 1.5e-14, "kT = 10 eV": 9.4e-14}, "agreement": "Its first level, at 12.63 eV, is 1% above ωB97M-V's vertical ionisation energy without its spin–orbit shift. Its peak is 16% above that on Hartree–Fock's levels, and its rate at kT = 3 eV is 36% above theirs."}, "in_ωB97M-V": {"dipole_moment_D": 0.01, "mean_polarisability_Å³": 12.6}, "atoms_in_ωB97X-D3(BJ)_Å": "Ta 0.000 0.000 0.000; F -0.226 -1.322 -1.311; F 0.225 1.324 1.310; Cl 2.246 -0.324 -0.060; Cl -1.283 -1.204 1.435; Cl -0.959 1.528 -1.378", "run_times": ["ωB97X-D3(BJ) relaxations of a neutral species, with its vibrations, and its single points in four functionals and with spin–orbit coupling, and its ions at that structure, its Hartree–Fock orbitals and its dipole in small fields, in PySCF (6 atoms): 845 s on 8 vCPUs (AMD EPYC).", "ωB97X-D3(BJ) single points of a neutral and its cation, with the neutral's Hartree–Fock orbitals and G0W0 levels, in PySCF (6 atoms): 140 s on 8 vCPUs (AMD EPYC)."]}